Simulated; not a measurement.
{"formula": "Al", "space_group": "Fm-3m", "property": "relaxed structure and ground state", "method": {"name": "vdW-DF2", "program": "VASP 6.6.1", "in_general": "The crystal is relaxed with density functional theory in VASP, a plane-wave PAW code, using vdW-DF2, a nonlocal van der Waals functional, with spin. DFT starts from a learned potential's guess (PET-MAD or PET-OMat) where that lies near the starting structure, and from the starting structure too where the guess goes far. A few collinear magnetic orders are tried wherever a moment survives, and the relaxation keeps the starting symmetry unless such an order lowers it. All this is at 0 K, for perfectly ordered crystals, without zero-point energy, spin–orbit coupling or a Hubbard U. VASP gives the energies, forces and stresses, and our own optimiser moves the atoms and the cell, with the stress corrected for the finite cutoff."}, "values": {"volume_Å3_per_atom": 17.05, "density_g_per_cm3": 2.63, "formation_energy_eV_per_atom": 0.0, "band_gap_eV": 0.0, "magnetic_order": "none"}, "structure": {"cell": {"a": 4.085}, "sites": [["Al", "4a", 0, 0, 0]], "relaxed_in": "vdW-DF2", "starting_structure": "a measured one from the Crystallography Open Database", "before_relaxation": {"space_group": "Fm-3m", "cell": {"a": 4.05}, "sites": [["Al", "4a", 0, 0, 0]]}}, "measured": ["Measured at 298 K: a = 4.050 Å (Straumanis, Journal of Applied Physics, 1949; COD 9012002). The relaxed volume is 2.6% larger."], "notes_on_the_results": {"notes": ["Relaxed Al: space group Fm-3m, 1 atom in the primitive cell, 17.05 Å³ per atom, 2.63 g/cm³", "Neighbours: Al has 12 Al at 2.89 Å [cuboctahedron].", "Formation energy: 0.000 eV per atom, from fcc Al (space group Fm-3m).", "Magnetism: no moments survive from a start with parallel spins.", "Band gap (vdW-DF2): none, so it is a metal. The density of states at the Fermi level, averaged over about 0.1 eV, is 0.41 per eV per atom."]}, "run_times": {"this_calculation": ["VASP, vdW-DF2 single point (1 atom, 7×7×7 k-mesh, spin-polarised, light settings): 8 s on 16 vCPUs (Intel Xeon).", "The learned potential PET-OMat, finite-difference Hessian to precondition DFT's relaxation, 2 runs (1 atom): 10 to 12 s each on 4 vCPUs (AMD EPYC).", "VASP, vdW-DF2 relaxation, 2 runs (1 atom, 3 steps): 20 s (18×18×18 k-mesh) and 26 s (14×14×14 k-mesh) on 16 vCPUs (AMD EPYC).", "VASP, vdW-DF2 single point with band energies (1 atom, 14×14×14 k-mesh, bands at 199 k-points): 20 s on 16 vCPUs (AMD EPYC).", "Together these used 21 vCPU-minutes."]}}